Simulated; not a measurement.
{"formula": "Sc3FeGa3Ge2", "space_group": "P-62m", "property": "electric field gradients and quadrupole couplings", "method": {"name": "r²SCAN", "program": "dft", "known_error": "In our tests on 74 crystals, none a known magnet or with a U, 83 quadrupole couplings lay typically 10% from the measured ones, but small ones can be far off, and in four salts with nearly degenerate d orbitals Fe's Mössbauer splittings were mostly 1.6 to 3 times too large."}, "notes": ["The gradients are for atoms at rest. Vzz is the tensor's principal value of largest size. A coupling is the size of eQVzz/h, for the isotope's tabulated quadrupole moment Q (Stone, IAEA, INDC(NDS)-0833, 2021).", "The gradients are those of the magnetic state, whose order, uneven filling of the orbitals or slight distortion can give a site a gradient or an asymmetry that the structure's symmetry forbids. Where it makes a site's atoms differ, the largest is given. An NQR line leaves out the hyperfine field of that order, which would split it.", "The remaining notes are on the crystal's structure and ground state.", "r²SCAN puts the magnetic metals Cr, Fe and Co too low in energy beside many of their compounds, so one that has been made can seem unstable, most of all where that element is among its competing phases.", "r²SCAN can give a metal moments that are too large, or that the real one lacks, and can choose the wrong order."], "caution": "Some of these results are doubtful; see the notes after them.", "values": {"sites": {"Sc": {"Vzz_1e21_V_per_m2": 1.07, "asymmetry": 0.3, "isotope": "45Sc", "quadrupole_coupling_size_MHz": 5.67, "highest_NQR_line_MHz": 1.2}, "Fe": {"Vzz_1e21_V_per_m2": 0.55, "asymmetry": 0.0}, "Ga": {"Vzz_1e21_V_per_m2": -9.34, "asymmetry": 0.17, "Vzz_axis": "along c", "isotope": "69Ga", "quadrupole_coupling_size_MHz": 38.6, "highest_NQR_line_MHz": 19.4}, "Ge": {"Vzz_1e21_V_per_m2": -7.49, "asymmetry": 0.0, "isotope": "73Ge", "quadrupole_coupling_size_MHz": 35.5, "highest_NQR_line_MHz": 5.91}}}, "structure": {"cell": {"a": 6.668, "c": 3.959}, "sites": [["Sc", "3f", 0.4039, 0, 0], ["Fe", "1a", 0, 0, 0], ["Ga", "3g", 0.7667, 0, 0.5], ["Ge", "2d", "1/3", "2/3", 0.5]], "relaxed_in": "r²SCAN", "starting_structure": "a calculated one from the Alexandria database"}, "ground_state": {"method": "r²SCAN", "program": "dft", "energy_above_hull_meV_per_atom": 18, "magnetic_order": "antiferromagnetic"}, "notes_on_the_results": {"notes": ["By Löwdin's projections, Ga's p orbital along the axis of Vzz holds 1.01 electrons, and the two across it 0.71 each on average. These counts move charge from anions to cations, so they compare only between sites with like neighbours, and to about 0.03 electron. In our tests such counts followed large changes of a gradient, but not always those of about 10%.", "At Sc, Fe and Ge, a coarser mesh of k-points may change the gradient by up to a quarter, or by 0.04 × 10²¹ V/m² where it is small."]}, "run_times": {"this_property": ["r²SCAN single point with electric field gradients, 2 runs (18 atoms, spin-polarised): 58 s (448 k-points) and 84 s (800 k-points) on 16 vCPUs (AMD EPYC).", "r²SCAN single point (18 atoms, 448 k-points, spin-polarised): 67 s on 16 vCPUs (AMD EPYC).", "Together these used 56 vCPU-minutes."]}}